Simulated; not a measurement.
{"material": "amorphous Hf₆₃Zr₃₇ oxide", "family": "amorphous high-κ oxides", "design": {"base": "Zr", "second": "Hf", "second_percent": 63, "third": null, "third_percent": 0, "fourth": null, "fourth_percent": 0, "nitrogen": 0}, "nominal_atomic_percent": {"Hf": 21.0, "O": 66.67, "Zr": 12.33}, "method": "One cell of this glass, which learned potentials quenched from the melt and DFT then relaxed. One cell's values scatter about the glass's. Springs kept the hot anions from pairing. So fast a quench leaves more disorder than a real glass has, and the composition may really crystallise or unmix. VASP then calculated the cells in r²SCAN+rVV10 at one k-point, without spin. A cell counts as relaxed if no force is over 0.15 eV/Å. A learned potential proposes how the ions follow a strain or a field, and directions in which it slides are pinned. That can leave one cell's modulus a fifth too high. The moduli are Voigt's averages, an upper bound. Neighbours are counted within 1.32 times the cation's usual distance to its three nearest anions, and their means are over the cations. The mean bond length averages each kind of bond's median. The formation energy is from the elements' crystals and molecules, whose runs had their own cutoff and k-meshes, with no correction. The electrons' responses are plain r²SCAN's. The spectrum is of independent electrons on a finer mesh, with the empty bands raised by HSE06's shift. Tauc's line is fitted where α is 30,000 to 200,000 per cm, and no gap is given where it ends well below the cells' lowest transitions. The index is at 633 nm, from ε∞ in a finite field, with that spectrum's dispersion.", "check_against_measurements": {"summary": "Against measurements on dense films and bulk glasses of oxides and oxynitrides, this method's mean error, and its root-mean-square error in a change, were: density 1% low and 5% (45 cases); Young's modulus 18% low and 21% (29 cases); index 1% high and 3% (34 cases); dielectric constant κ 3% low and 37% (76 cases); Tauc gap 13% low and 23% (31 cases, and 1 with no value). Over amorphous materials of all sorts, they were 1% high and 2% for 50 bond lengths, and 1% high and 13% for 53 coordination numbers. No formation energy or thermal conductivity was compared.", "properties": {"density": {"bar": "met", "least_change_taken_as_resolved": "12%"}, "Young's modulus": {"bar": "missed, with an error in a change of 21% (23% among films), against a bar of 11% and 64% for predicting no change", "least_change_taken_as_resolved": "26%"}, "refractive index": {"bar": "missed, with an error in a change of 4.1% among films, against a bar of 3.5% and 19% for predicting no change", "least_change_taken_as_resolved": "7%"}, "dielectric constant κ": {"bar": "missed, with an error in a change of 37% (45% among films), against a bar of 15% and 90% for predicting no change", "least_change_taken_as_resolved": "57%"}, "Tauc gap": {"bar": "missed, with an error in a change of 23%, against a bar of 9% and 39% for predicting no change", "least_change_taken_as_resolved": "26%"}, "mean bond length": {"bar": "missed, with an error in a change of 2.7% among films, against a bar of 2% and 22% for predicting no change", "least_change_taken_as_resolved": "4%"}, "mean coordination number": {"bar": "missed, with an error in a change of 13% (15% among films), against a bar of 10% and 69% for predicting no change", "least_change_taken_as_resolved": "17%"}}}, "known_limit": "In the comparison with measurements, five of nine films with much La or Zr had a calculated κ of 1.6 to 1.8 times the measured one, though two of LaLuO₃ had a third too little. So a rise in κ that comes from adding either may not be real.", "atoms_in_the_cell": {"Hf": 21, "O": 66, "Zr": 12}, "density_g_per_cm3": 7.923, "youngs_modulus_gpa": 168.674, "mean_coordination": 6.424, "mean_bond_length_angstrom": 2.111, "formation_energy_ev_per_atom": -3.718, "bulk_modulus_gpa": 143.829, "shear_modulus_gpa": 64.649, "failures": [], "structure_from_the_learned_potential": {"cubic_cell_side_angstrom": 10.749, "positions_angstrom": {"Hf": [[7.802, 9.186, 0.208], [6.031, 5.104, 3.491], [1.04, 2.28, 4.981], [5.778, 2.563, 7.148], [5.449, 7.313, 7.969], [3.758, 7.309, 3.51], [10.143, 6.701, 10.594], [4.144, 6.44, 0.473], [10.252, 7.898, 2.772], [2.414, 1.574, 1.135], [3.741, 3.458, 9.831], [5.908, 2.817, 1.358], [1.603, 1.234, 8.335], [10.253, 0.887, 2.267], [10.435, 3.984, 7.632], [9.129, 3.945, 1.235], [10.102, 9.361, 8.539], [5.782, 9.686, 5.712], [7.512, 10.601, 3.063], [1.953, 6.548, 8.544], [8.58, 1.825, 9.495]], "O": [[5.233, 4.571, 0.314], [9.762, 5.686, 6.516], [3.735, 0.943, 2.498], [0.734, 7.846, 1.17], [6.321, 7.758, 6.059], [3.383, 10.579, 10.701], [2.953, 5.328, 9.895], [0.658, 7.937, 9.426], [8.874, 8.04, 9.624], [5.366, 9.33, 7.793], [5.539, 10.629, 3.871], [7.036, 2.763, 5.64], [5.36, 6.543, 2.32], [10.023, 3.162, 5.733], [2.807, 3.572, 1.234], [0.198, 5.448, 9.053], [4.612, 1.933, 0.095], [10.605, 0.8, 4.391], [0.079, 5.083, 0.978], [9.505, 9.779, 3.194], [9.769, 2.171, 0.577], [5.105, 3.288, 3.222], [10.35, 2.092, 8.564], [5.143, 0.783, 6.241], [7.717, 10.13, 5.126], [3.822, 6.337, 7.438], [3.686, 8.575, 1.842], [0.326, 6.209, 3.51], [5.334, 4.049, 8.49], [7.422, 3.072, 10.728], [1.531, 7.942, 7.004], [5.929, 9.937, 10.42], [1.478, 5.293, 6.883], [4.747, 5.886, 4.77], [3.824, 1.973, 8.329], [0.336, 10.505, 6.875], [2.916, 10.409, 7.812], [8.506, 5.436, 10.69], [2.836, 6.073, 2.127], [5.781, 6.805, 9.916], [4.303, 3.22, 5.804], [7.127, 6.131, 7.835], [7.623, 5.33, 4.7], [3.917, 8.884, 5.054], [0.814, 8.802, 4.653], [1.129, 2.233, 2.621], [1.088, 10.676, 1.43], [2.428, 6.561, 4.804], [1.969, 2.307, 9.978], [2.064, 3.942, 4.384], [6.368, 0.979, 1.79], [9.24, 8.547, 6.915], [6.542, 1.347, 8.603], [7.423, 4.038, 2.399], [0.812, 10.446, 9.539], [9.298, 7.667, 4.643], [10.016, 3.842, 3.057], [8.691, 10.627, 1.157], [8.887, 7.624, 1.393], [1.432, 2.72, 6.952], [2.572, 0.89, 5.09], [8.398, 3.674, 8.393], [3.196, 7.805, 9.928], [6.63, 9.098, 1.972], [8.461, 1.644, 3.259], [8.675, 10.546, 9.283]], "Zr": [[0.523, 6.769, 5.489], [8.132, 6.788, 6.103], [3.247, 4.953, 5.847], [9.792, 9.803, 5.298], [4.895, 10.207, 1.498], [4.371, 1.591, 4.401], [6.945, 4.91, 9.525], [2.254, 9.619, 6.077], [1.412, 4.528, 2.439], [1.834, 9.171, 0.047], [8.521, 3.34, 4.43], [4.773, 0.193, 8.98]]}}, "structure_relaxed_by_dft": {"cubic_cell_side_angstrom": 10.733, "positions_angstrom": {"Hf": [[7.787, 9.169, 0.207], [6.033, 5.114, 3.466], [1.029, 2.291, 4.963], [5.761, 2.563, 7.146], [5.445, 7.305, 7.957], [3.747, 7.296, 3.507], [10.132, 6.686, 10.585], [4.139, 6.442, 0.474], [10.247, 7.898, 2.774], [2.403, 1.563, 1.123], [3.731, 3.454, 9.82], [5.89, 2.811, 1.357], [1.592, 1.225, 8.31], [10.232, 0.889, 2.264], [10.42, 3.976, 7.62], [9.118, 3.933, 1.226], [10.096, 9.341, 8.529], [5.773, 9.676, 5.713], [7.493, 10.584, 3.064], [1.95, 6.538, 8.528], [8.565, 1.815, 9.483]], "O": [[5.222, 4.569, 0.326], [9.736, 5.677, 6.52], [3.736, 0.961, 2.49], [0.741, 7.814, 1.169], [6.292, 7.739, 6.041], [3.374, 10.566, 10.693], [2.949, 5.323, 9.876], [0.659, 7.921, 9.416], [8.868, 8.028, 9.612], [5.38, 9.317, 7.792], [5.52, 10.599, 3.864], [7.02, 2.75, 5.626], [5.359, 6.558, 2.303], [10.006, 3.169, 5.723], [2.82, 3.555, 1.211], [0.195, 5.436, 9.047], [4.618, 1.918, 0.072], [10.584, 0.799, 4.389], [0.081, 5.069, 0.974], [9.48, 9.769, 3.187], [9.768, 2.164, 0.567], [5.103, 3.295, 3.222], [10.33, 2.07, 8.54], [5.14, 0.787, 6.236], [7.701, 10.11, 5.13], [3.817, 6.32, 7.425], [3.664, 8.546, 1.82], [0.323, 6.19, 3.503], [5.323, 4.047, 8.485], [7.417, 3.065, 10.726], [1.527, 7.931, 6.992], [5.918, 9.922, 10.409], [1.465, 5.281, 6.878], [4.736, 5.871, 4.746], [3.823, 1.974, 8.308], [0.334, 10.492, 6.872], [2.918, 10.39, 7.79], [8.485, 5.439, 10.692], [2.84, 6.051, 2.125], [5.78, 6.801, 9.907], [4.305, 3.223, 5.804], [7.118, 6.127, 7.829], [7.61, 5.331, 4.69], [3.911, 8.867, 5.041], [0.814, 8.795, 4.633], [1.139, 2.224, 2.621], [1.077, 10.643, 1.434], [2.422, 6.558, 4.806], [1.967, 2.292, 9.954], [2.08, 3.934, 4.371], [6.35, 0.976, 1.795], [9.229, 8.524, 6.904], [6.536, 1.346, 8.595], [7.417, 4.02, 2.401], [0.814, 10.429, 9.524], [9.293, 7.656, 4.633], [10.017, 3.804, 3.045], [8.66, 10.63, 1.157], [8.879, 7.622, 1.398], [1.428, 2.72, 6.937], [2.566, 0.894, 5.085], [8.387, 3.67, 8.394], [3.198, 7.796, 9.894], [6.622, 9.079, 1.969], [8.445, 1.639, 3.258], [8.664, 10.524, 9.271]], "Zr": [[0.515, 6.757, 5.486], [8.117, 6.789, 6.1], [3.248, 4.956, 5.843], [9.768, 9.798, 5.291], [4.886, 10.19, 1.499], [4.363, 1.603, 4.394], [6.931, 4.911, 9.523], [2.247, 9.616, 6.045], [1.416, 4.515, 2.431], [1.833, 9.149, 0.054], [8.501, 3.345, 4.421], [4.762, 0.201, 8.975]]}}, "run_times": ["melt and quench on the learned potential PET-MAD-S 1.6, 2 runs (99 atoms): 6,845 to 6,940 s each on 4 vCPUs (AMD EPYC).", "r²SCAN+rVV10 relaxation in VASP, 6 runs (99 to 102 atoms): 305 to 426 s each on 16 vCPUs (AMD EPYC, Intel Xeon).", "r²SCAN response to a field in VASP, 4 runs (99 to 102 atoms): 1,109 to 2,073 s each on 16 vCPUs (AMD EPYC, Intel Xeon).", "r²SCAN+rVV10 force constants in VASP, 4 runs (99 to 102 atoms): 506 to 821 s each on 16 vCPUs (AMD EPYC, Intel Xeon).", "r²SCAN+rVV10 elastic constants in VASP, 6 runs (99 to 102 atoms): 877 to 1,688 s each on 16 vCPUs (AMD EPYC, Intel Xeon).", "HSE06 levels in VASP, 4 runs (99 to 102 atoms): 206 to 380 s each on 16 vCPUs (AMD EPYC).", "r²SCAN optical spectrum in VASP, 4 runs (99 to 102 atoms): 489 to 1,205 s each on 16 vCPUs (AMD EPYC, Intel Xeon).", "melt and quench on the learned potential PET-MAD-S 1.6 (with VASP's single points, to correct its pressure), 4 runs (99 to 102 atoms): 5,967 to 8,184 s each on 4 vCPUs (AMD EPYC)."]}